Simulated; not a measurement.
{"formula": "CaPtSb", "space_group": "P-6m2", "property": "Mössbauer parameters", "of": {"nucleus": "121Sb"}, "method": {"name": "r²SCAN", "program": "dft", "known_error": "In our tests its isomer shifts missed 16 measured ones by 0.5 mm/s on average, and its quadrupole couplings missed 83 measured ones of various elements, three of them Sb's, by 10% in the median."}, "notes": ["The parameters are for atoms at rest. Velocities are for the γ ray of 37.13 keV. The coupling is eQVzz, for the ground level's tabulated quadrupole moment Q of −543 mb (Stone, IAEA, INDC(NDS)-0833, 2021).", "The isomer shift is against InSb, from the density at the nucleus by a straight line that is fitted to the measured shifts of 16 sites. In our tests that line put InSb itself at +0.47 mm/s, and not at zero. How well it ranks similar crystals hasn't been tested.", "Spin–orbit coupling is left out, which can move the gradients at and beside Pt and Sb. In our tests it moved some heavy elements' by next to nothing, and Bi's in Bi₂Se₃ by over half."], "caution": "Some of these results are doubtful; see the notes after them.", "structure": {"cell": {"a": 4.507, "c": 4.109}, "sites": [["Ca", "1a", 0, 0, 0], ["Pt", "1d", "1/3", "2/3", 0.5], ["Sb", "1f", "2/3", "1/3", 0.5]], "relaxed_in": "r²SCAN", "starting_structure": "a calculated one from the Alexandria database"}, "values": {"sites": {"Sb": {"isomer_shift_mm_per_s": 1.64, "quadrupole_coupling_mm_per_s": -1.35, "Vzz_1e21_V_per_m2": 3.07, "asymmetry": 0, "Vzz_axis": "along c"}}}, "ground_state": {"method": "r²SCAN", "program": "dft", "energy_above_hull_meV_per_atom": 51, "magnetic_order": "none"}, "notes_on_the_results": {"notes": ["At Sb, a coarser mesh of k-points changes the quadrupole coupling by 0.11 mm/s.", "By Löwdin's projections, Sb's valence shell holds 1.57 s and 3.78 p electrons, of which the p orbital along the axis of Vzz holds 1.30 electrons, and the two across it 1.24 each on average. These counts move charge from anions to cations, so they compare only between sites with like neighbours, and to about 0.03 electron. In our tests an imbalance of under 0.2 electron followed the gradient poorly. In a few test crystals an s electron was worth about −19 mm/s of shift, and a p electron +1.", "The remaining notes are on the crystal's structure and ground state.", "The crystal lies 51 meV per atom above another structure of this formula, one from the Materials Project in space group Pnma."]}, "run_times": {"this_property": ["r²SCAN single point with electric field gradients (3 atoms, 16,875 k-points): 23 s on 16 vCPUs (Intel Xeon).", "r²SCAN single point with electric field gradients (3 atoms, 6,480 k-points): 32 s on 4 vCPUs (Intel Xeon).", "r²SCAN single point (3 atoms, 3,600 k-points): 26 s on 4 vCPUs (Intel Xeon).", "Together these used 10 vCPU-minutes."]}}